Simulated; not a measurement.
{"property": "adsorption energy", "adsorbate": "HNEt2", "adsorbate_name": "diethylamine", "adsorbate_formula": "C4H11N", "surface": "bare Mo(110)", "series": ["Adsorption of the secondary amines on bare Mo(110), changing the alkyl groups", "Adsorption of HNEt2 on the close-packed faces of bare metals, changing the metal", "Adsorption of HNEt2 on the metals, nitrides and oxides that meet in selective deposition, changing the surface"], "definition": "The energy of the slab with one adsorbate, less those of the relaxed clean slab and the free adsorbate, so that a negative one means binding. It has no zero-point, thermal or spin–orbit term.", "method": "Plane-wave PAW DFT, with a dipole correction and Gaussian smearing of 0.2 eV, extrapolated to none. r²SCAN+rVV10 relaxed the slabs at a cutoff of 570 eV with a Γ-centred 3×3 mesh. rev-vdW-DF2 and vdW-DF2 each relaxed the lowest structure and its references again, with no search of its own (so a looser form may be lower in it) and with the slab scaled to its own lattice, at 510 eV (570 for vdW-DF2). The free adsorbate is in a box, at Γ with 0.01 eV of smearing, relaxed from a conformer that the learned potential OrbMol chose. The DFT code's cutoffs are the middle of a smooth edge, and its single points have its search for lower electronic states. The slab's runs have no spin.", "slab": "The slab was cut from the bulk crystal, with 4 atomic layers. The lowest 2 are held at the bulk's places. Its cell has 64 Mo, and one adsorbate on one side, which is 0.89 per nm².", "search": "The learned potential PET-MAD with D3 and another learned potential proposed poses from 240 starts and 48 further moves. DFT took a few steps in 10 trials, and went on to relax 4. The search was for the whole molecule, and didn't look for its reactions, whose products may lie much lower. Starts were put in contact, so a barrier may lie between the gas and a structure here.", "known_errors": "Against 16 measured energies of NH₃ and small organic molecules on Cu, Ag, Au and Pt, r²SCAN+rVV10 failed our check. It missed them by 0.22 eV on average (31% of their mean), always binding too strongly, and changes between like cases by 0.22 eV (42%). The other methods' errors in the energies were 11% in rev-vdW-DF2, 34% in vdW-DF2 and 55% in RPBE (4 cases). Against the RPA on its own structures, on Cu, Ru, Mo and TiN, r²SCAN+rVV10 bound molecules more strongly by 0.42 eV on average (44%, in 38 cases), and atoms and radicals by 0.45 eV (12%, in 17). rev-vdW-DF2 did so by 21% and 13%. In 70 random cases, two searches that were at least as thorough as this one differed by over 0.05 eV in five (by up to 1.2 eV, or about 50%), and in a sixth only one of them found a minimum with the molecule whole. So a lower structure is missed in a few per cent or more. In 25 cases, 1.3 to 2 times the area moved the energy by 0.02 eV on average (1%), and 0.19 at most. On ten metallic faces two more held layers moved CO's and O's energies by 0.06 eV on average (2%), and by 0.13 at most.", "adsorption_energy_eV": {"r²SCAN+rVV10": -1.49, "rev-vdW-DF2": -1.34, "vdW-DF2": -0.96}, "agreement": "The 3 functionals agree on the sign. They span 0.53 eV, or 36% of r²SCAN+rVV10's value.", "log10_of_the_desorption_rate_per_s": {"about": "Only an estimate, which takes the binding energy for the barrier. Its prefactor of 1e16 per second is assumed, and could be off by two or three powers of ten. Each 0.1 eV of error in the energy is about another, and r²SCAN+rVV10 mostly binds too strongly, so the true rate is probably higher, and may lie outside the range. A reaction may come first.", "150 °C": {"r²SCAN+rVV10": -2, "range_over_the_functionals": [-2, 5]}, "300 °C": {"r²SCAN+rVV10": 3, "range_over_the_functionals": [3, 8]}}, "in_r²SCAN+rVV10": {"geometry": {"about": "A bond here is a distance within 0.4 Å of the sum of two covalent radii, or 0.3 Å with H.", "binding": "Its N is bonded to 1 Mo of the surface.", "bonds_to_the_surface": {"adsorbate N (which had bonds to 2 C and 1 H) to surface Mo": {"ang": [2.33], "bond_index_ICOBI": [0.34]}}, "height_of_its_lowest_N_over_the_outermost_Mo_ang": 2.45, "its_most_changed_bonds_free_and_adsorbed_ang": {"C–N": [[1.455, 1.49], [1.455, 1.481]], "C–H": [[1.105, 1.092], [1.105, 1.096], [1.095, 1.103], [1.093, 1.099]]}, "angles_free_and_adsorbed_deg": {"at its bonded N": [[109.0, 109.0, 113.2], [105.9, 107.0, 113.4]]}, "largest_move_in_the_slab_but_for_H_ang": {"Mo": 0.13}, "shortest_distance_to_its_periodic_images_ang": 6.62}, "parts_of_the_energy_eV": {"straining_the_slab": 0.1, "straining_the_adsorbate": 0.15, "joining_the_two_in_those_shapes": -1.74}, "rVV10's_term_within_the_whole_eV": -0.49, "bader_charges_e": {"net_on_the_adsorbate's_atoms": -0.01, "at_its_closest_bonds_before_and_after": {"adsorbate N (which had bonds to 2 C and 1 H)": [-1.04, -1.08], "surface Mo": [-0.07, 0.2]}}, "dipole_of_the_free_adsorbate_debye": 0.85, "work_function_clean_and_covered_eV": [4.74, 3.62], "d_band_centre_of_the_clean_site_from_the_fermi_level_eV": {"Mo": -0.22}, "other_relaxed_structures": [{"binding": "Its N is bonded to 1 Mo of the surface.", "closest_bonds": ["adsorbate N (which had bonds to 2 C and 1 H) to surface Mo, 2.34 Å"], "energy_from_the_same_zero_eV": -1.46}], "structure": {"about": "In Å, from the slab's nearest atom, with z along the outward normal.", "cell_ang": [[10.891, 0.0, 0.0], [-3.63, 10.268, 0.0], [0.0, 0.0, 28.0]], "adsorbate": ["C 1.01 -1.85 3.33", "C 1.02 -0.35 3.11", "N -0.14 0.14 2.32", "C -1.45 -0.23 2.91", "C -1.67 0.25 4.34", "H 0.21 -2.17 4.00", "H 0.88 -2.40 2.38", "H 1.96 -2.17 3.75", "H 1.05 0.16 4.08", "H 1.92 -0.06 2.56", "H -0.08 1.16 2.34", "H -1.57 -1.31 2.82", "H -2.22 0.23 2.27", "H -2.69 0.03 4.64", "H -1.00 -0.24 5.04", "H -1.52 1.33 4.41"], "nearest_atoms_of_the_slab": ["Mo 0.00 0.00 0.00", "Mo -2.74 0.02 -0.14", "Mo 0.89 -2.56 -0.13", "Mo 2.72 0.03 -0.14", "Mo -0.91 2.61 -0.16", "Mo -1.84 -2.58 -0.15", "Mo 1.81 2.60 -0.13", "Mo -3.64 2.59 -0.13", "Mo 3.63 -2.55 -0.13", "Mo 1.81 -5.12 -0.13"]}}, "as_the_other_functionals_relaxed_it": {"rev-vdW-DF2": {"lattice_longer_by_percent": 0.1, "bond_from_its_N_to_Mo_ang": 2.34}, "vdW-DF2": {"lattice_longer_by_percent": 2.7, "bond_from_its_N_to_Mo_ang": 2.47}}, "orbital_levels_from_the_vacuum_eV": {"about": "An empty level within 1.2 eV of the vacuum is left out.", "r²SCAN+rVV10": {"free_adsorbate": {"highest_filled": -5.28}}}, "runs_below": "They are those on the slab with its adsorbate, and any that ran out of memory. The references' had like inputs, and are left out with their warnings. The first steps were stopped after six on purpose, which the DFT code can call a failure.", "run_times": ["relaxations with a learned potential, and not DFT (80 atoms): 30 s on one shared H100.", "search for poses with the learned potential PET-MAD-S 1.6.0 and D3 (80 atoms): 977 s on 16 vCPUs (AMD EPYC).", "r²SCAN+rVV10 first steps from several poses in the DFT code, 3 runs (80 atoms): 1,158 to 3,894 s each on 8 vCPUs (AMD EPYC, Intel Xeon).", "r²SCAN+rVV10 relaxation, 4 runs (80 atoms): 218 to 2,886 s each on 8 vCPUs (AMD EPYC, Intel Xeon).", "run in the DFT code that needed more memory, 2 runs: 310 to 553 s each on 8 vCPUs (AMD EPYC).", "r²SCAN+rVV10 single point (80 atoms): 489 s on 16 vCPUs (AMD EPYC).", "r²SCAN+rVV10 single point, 3 runs (80 atoms): 569 to 1,079 s each on 8 vCPUs (Intel Xeon).", "rev-vdW-DF2 relaxation (80 atoms): 883 s on 8 vCPUs (Intel Xeon).", "rev-vdW-DF2 single point (80 atoms): 331 s on 8 vCPUs (Intel Xeon).", "vdW-DF2 relaxation (80 atoms): 1,294 s on 8 vCPUs (AMD EPYC).", "vdW-DF2 single point (80 atoms): 67 s on 16 vCPUs (AMD EPYC)."]}